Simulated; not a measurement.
{"formula": "SrAg6Ga2", "space_group": "P4/mmm", "property": "relaxed structure and formation energy", "method": {"name": "r²SCAN", "program": "dft", "known_error": "On alloys and other crystals with few anions or none in our tests, it missed measured formation enthalpies by 0.05 eV per atom and volumes by 1.5% on average. Its competing phases and elements may have used any of our builds. Put on one zero, their energies agreed within 0.13 meV per atom in nine of ten, but about one magnetic run in fifty ended in another state."}, "notes": ["A learned potential took the relaxation's first steps, and DFT finished it. No distortion of lower symmetry was looked for, except any that an order of spins or orbitals brings, so the crystal may be unstable against one.", "The hull is built from a list of measured and predicted phases of these elements, in the same method. Most of those were relaxed by a learned potential and then loosely by DFT, which in a few left the potential's cell as it was.", "In our tests the cohesive energies of 22 transition metals missed by 0.4 eV per atom on average, and a compound carries its elements' errors in proportion.", "The states at the Fermi level are averaged over about 0.1 eV.", "A label such as Ag1 counts that element's sites, in the structure's order.", "The formation energy is relative to fcc Sr (ferromagnetic in r²SCAN, unlike the real metal; the moments lower that metal by about 8 meV per Sr atom), fcc Ag and α-Ga.", "Our list of phases has no other structure of this formula, so none was compared."], "structure": {"cell": {"a": 4.455, "c": 8.959}, "sites": [["Sr", "1a", 0, 0, 0], ["Ag", "1b", 0, 0, 0.5], ["Ag", "1d", 0.5, 0.5, 0.5], ["Ag", "4i", 0, 0.5, 0.2995], ["Ga", "2h", 0.5, 0.5, 0.1437]], "relaxed_in": "r²SCAN", "before_relaxation": {"source": "a calculated one from the Alexandria database", "space_group": "P4/mmm", "cell": {"a": 4.374, "c": 9.528}, "sites": [["Sr", "1a", 0, 0, 0], ["Ag", "1b", 0, 0, 0.5], ["Ag", "1d", 0.5, 0.5, 0.5], ["Ag", "4i", 0, 0.5, 0.2951], ["Ga", "2h", 0.5, 0.5, 0.1371]]}}, "values": {"formation_energy_eV_per_atom": -0.172, "energy_above_hull_meV_per_atom": 29, "cohesive_energy_eV_per_atom": 2.92, "band_gap_eV": 0.0, "states_at_fermi_level_per_eV_per_atom": 0.39, "unenhanced_sommerfeld_coefficient_mJ_per_K2_per_mol_of_atoms": 0.91, "density_g_per_cm3": 8.16, "volume_Å3_per_atom": 19.76, "magnetic_order": "none", "dimensions_of_bonding": 3, "is_polar": false, "nearest_neighbours_Å": {"Ga–Ga": 2.58, "Ag–Ga": 2.63, "Ag–Ag": 2.86, "Sr–Ga": 3.4}, "neighbours": {"Sr": "8 Ga at 3.40 Å and 8 Ag at 3.49 Å", "Ag1": "12 Ag (8 at 2.86 and 4 at 3.15 Å) [cuboctahedron]", "Ag2": "12 Ag (8 at 2.86 and 4 at 3.15 Å) and 2 Ga at 3.19 Å", "Ag3": "2 Ga at 2.63 Å, 8 Ag (4 at 2.86 and 4 at 3.15 Å) and 2 Sr at 3.49 Å", "Ga": "1 Ga at 2.58 Å, 5 Ag (4 at 2.63 and 1 at 3.19 Å) and 4 Sr at 3.40 Å"}, "lowest_mixture_of_other_formulas": [{"formula": "Ag", "share_of_atoms": 0.667}, {"formula": "SrGa2", "space_group": "P6/mmm", "share_of_atoms": 0.333, "formation_energy_eV_per_atom": -0.602, "structure_is_from": "the Materials Project"}], "energy_above_that_mixture_meV_per_atom": 29}, "notes_on_the_results": {"notes": ["No lower state came from starting with parallel spins."]}, "run_times": {"relaxation_and_ground_state": ["The learned potential PET-MAD, first guess at the structure, which DFT may not use (9 atoms): 16 s on 4 vCPUs (AMD EPYC).", "r²SCAN single point, 5 runs (9 atoms): from 6 s (192 k-points, light settings) to 19 s (486 k-points) on 4 vCPUs, summing to 52 s.", "r²SCAN relaxation, 2 runs (9 atoms): 23 s (486 k-points, 6 steps) and 36 s (216 k-points, 9 steps) on 4 vCPUs.", "r²SCAN single point with band energies (9 atoms, 294 k-points, bands at 126 k-points): 18 s on 4 vCPUs (AMD EPYC).", "Together these used 9.7 vCPU-minutes."]}}